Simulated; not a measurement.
{"formula": "BeBr2", "space_group": "Ibam", "property": "spin–orbit splittings at the band edges", "method": {"name": "r²SCAN with spin–orbit coupling", "program": "dft", "known_error": "In our tests on 11 semiconductors with no atom heavier than tellurium, r²SCAN's split-off energies were typically 5% under the measured ones (in Carrier and Wei, arXiv:cond-mat/0403409), while its gaps are usually too narrow, and its spin splittings have had only one test against measurement (Sakano et al., arXiv:1205.3005)."}, "notes": ["The bands, and so the gap, were made self-consistent with spin–orbit coupling, with no atom moved.", "The crystal has an inversion, which with time reversal keeps every level twofold, so no band's spins are split.", "The remaining notes are on the crystal's structure and ground state.", "The gap of a halide in r²SCAN+rVV10 is typically 25 to 35% too narrow, by our tests."], "caution": "The crystal's structure or ground state is in some doubt; see the notes after the results.", "values": {"r²SCAN_gap_without_the_coupling_eV": 5.91, "r²SCAN_gap_with_the_coupling_eV": 5.9, "valence_top_at": "Γ", "conduction_bottom_at": "Γ", "valence_spin_splitting_meV": 0, "valence_spin_splitting_coefficient_α_eV_Å": 0, "conduction_spin_splitting_meV": 0, "conduction_spin_splitting_coefficient_α_eV_Å": 0}, "structure": {"cell": {"a": 5.492, "b": 10.362, "c": 5.52}, "sites": [["Be", "4a", 0, 0, 0.25], ["Br", "8j", 0.2185, 0.1162, 0]], "relaxed_in": "r²SCAN+rVV10", "starting_structure": "a measured one from the Crystallography Open Database"}, "ground_state": {"method": "r²SCAN+rVV10", "program": "dft", "energy_above_hull_meV_per_atom": 0, "magnetic_order": "none"}, "notes_on_the_results": {"notes": ["Without the coupling, neither edge is a threefold level that lies clear of the other bands, so no split-off energy is given.", "The remaining notes are on the crystal's structure and ground state.", "Learned potentials relaxed some other structures of this formula and put them higher, and DFT didn't calculate them, so one may still be lower."]}, "run_times": {"this_property": ["r²SCAN single point, 2 runs (6 atoms): 5 s (72 k-points) and 6 s (245 k-points) on 4 vCPUs (AMD EPYC).", "r²SCAN single point with band energies, 2 runs (6 atoms, 72 k-points): 5 s (bands at 12 k-points) and 7 s (bands at 81 k-points) on 4 vCPUs (AMD EPYC).", "r²SCAN+SOC single point with band energies (6 atoms, 72 k-points, with a search for the band edges over many further k-points): 5 s on 16 vCPUs (AMD EPYC).", "Together these used 2.9 vCPU-minutes."]}}